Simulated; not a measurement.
{"step": "Rh(CH2CHCH2)(CH2CHCH)* → Rh(CH2CHCH2)* + CH2CHCH*", "covered_by": "I*, 3 in the cell, or 3.0 a nm²", "face": "RhAl(110)", "about": "Part of a network of reactions for the thermal atomic layer deposition of RhAl on itself. The slab was cut from the crystal at rev-vdW-DF2's lattice (a = 2.990 Å), and is 6.4 Å thick, with its lowest 50% of atoms held and Al and Rh outermost. In rev-vdW-DF2 it had the lowest surface energy of 8 endings of 5 low-index faces that aren't polar, each in its smallest cell, at chemical potentials midway between those of the film's equilibria with its two neighbouring solids. In rev-vdW-DF2's tests of this slab with Cl, CO and an adatom, a finer k-mesh than the energies' moved an energy of adsorption by up to 0.04 eV (2.3%), a wider cell (where the site was the same) by 0.009 eV (0.5%), and more held layers by 0.06 eV (3.7%), where the percentages are of those energies' mean size.", "method": "Plane-wave PAW DFT in our DFT code. rev-vdW-DF2 made the structures and vibrations, from starts that learned potentials proposed, and r²SCAN+rVV10, optB88-vdW and RPBE are single points on those structures. optB88-vdW is close kin to rev-vdW-DF2, so their agreement shows little. RPBE has no dispersion, so it binds large fragments too weakly, to the slab and to each other. A star marks what is adsorbed. Energies are electronic, with no zero-point energy unless they say so. PET-MAD ran with D3 dispersion. The slab is Al32Rh32, with its lowest 32 atoms held, in a cell of 1.01 nm² by 25 Å, with a dipole correction. Its k-mesh is 2×2 shifted for structures and 3×3 for energies, which are extrapolated from a Gaussian smearing of 0.2 eV. Each energy had a search for lower electronic states. rev-vdW-DF2's also tested for a magnet, and the other methods have spin only where it found one. In a bond or a structure the slab's atoms are marked (s) and the layer's (l), and z is from the slab's highest atom under the layer alone. Atoms count as bonded within 1.22 times the sum of their covalent radii plus 0.1 Å, and hollows of different stacking aren't told apart. Wavenumbers are with the slab held still, so by the reduced mass the stretch of a bond to one of its atoms is too low, by up to about half where that atom is much the lighter. The layer is held still too, so the stretch of a heavy atom's bond to one of its light atoms can be several times too low. The layer's copies are spectators, and whatever the equation names is added to them. Every structure has that same count, which stay whole on the slab but are arranged anew, and its energy is taken against the layer alone, as its own search arranged it, which needn't be the lowest way. What is added can squeeze the spectators into the rest of a small cell, which can cost more than on a wide face at this coverage. Only a metal atom that is added, bare or in a complex, may bond to spectators, and not if one of its ligands is their like. Any other bond to one counts as another species, and so as another step. Whether such a layer would form, or last at a process's temperature, isn't tested here. Each reactant and product is at its lowest found, in a cell of its own with the whole layer.", "the_layer_alone_in_rev-vdW-DF2": {"copies_by_their_bonds": {"I to 1 Al and 2 Rh": 3}}, "search": "The learned potential PET-MAD began 32 scans, tried tops in 112 further arrangements of the spectators, and refined the lowest. DFT tried 3 of its lowest paths, and a lower one may exist. Moves between sites, of the spectators too, are taken to be faster than the step.", "known_errors": ["Against 15 barriers of small molecules on Ru, Rh, Ir and NiAl, derived from measurements (three are those of functionals that match molecular beams, one of them RPBE), the mean absolute error was 0.41 eV (46% of the mean size) in rev-vdW-DF2, 0.50 (55%) in r²SCAN+rVV10, 0.35 (39%) in optB88-vdW and 0.16 (18%) in RPBE. On average rev-vdW-DF2 put the 7 from the gas 0.56 eV (77%) too low, the 5 splittings on the surface 0.29 eV (31%) too low and the 3 recombinations 0.28 eV (22%) too high. In rev-vdW-DF2, 29 differences between them of over 0.2 eV (0.87 on average) were 58% off, and 86% had the right sign. So rev-vdW-DF2 missed our pass mark (0.2 eV and 25%, with differences under 50% off and 85% right in sign). RPBE met it. Trends between faces are barely tested. No measured case had a halogen, a precursor or a large ligand, or was on Mo or a silicide.", "In all 26 whole reactions that were checked against tabulated enthalpies (of metal halides, carbonyls and RuO₄), all four methods put the way from the gaseous precursor to the film too far uphill, by a mean 1.6 to 1.9 eV a molecule (47% to 57% of the mean size). Their spread doesn't show this error, and how it's shared among the steps is unknown.", "That check is of clean faces. Among spectators only two values were checked, water's binding among O on Ru and CO's barrier to burning among O on Rh (with 0.44 of a layer, against the measured 0.5), and the mean absolute error was 0.18 eV (20% of the mean size) in rev-vdW-DF2, 0.33 (37%) in r²SCAN+rVV10, 0.18 (21%) in optB88-vdW and 0.27 (30%) in RPBE. These are too few for a pass.", "A lower arrangement may exist. A fragment that is no step's reactant has seldom had such a start.", "Of 161 random states and tops on covered faces, a search twice as long from another seed found one lower by over 0.1 eV for 29 (18%), by 1.12 eV at most, and only a higher one for 25. It found one for 1 of the 2 that had none.", "In 14 random cases with no spin in the narrower cells, VASP's r²SCAN+rVV10 gave the saddles' heights over their two ends within 0.008 eV of this program's on average (1.0% of their mean size), and 0.04 eV at worst."], "outcome": "The top is a saddle that was converged on DFT's forces, with a negative curvature along its mode. DFT relaxations from its two sides gave the structures before and after it. Those could stop at 0.05 eV/Å, so either may be a shelf and no true minimum.", "top_above_the_reactants_eV": {"covered": {"rev-vdW-DF2": 1.5, "r²SCAN+rVV10": 1.6, "optB88-vdW": 1.43, "RPBE": 1.47, "range": "0.17 eV, 11% of their mean size (0.17 eV without RPBE)"}}, "top_above_the_products_eV": {"covered": {"rev-vdW-DF2": 1.33, "r²SCAN+rVV10": 1.46, "optB88-vdW": 1.24, "RPBE": 1.36, "range": "0.22 eV, 16% of their mean size (0.22 eV without RPBE)"}}, "reaction_energy_eV": {"covered": {"rev-vdW-DF2": 0.17, "r²SCAN+rVV10": 0.13, "optB88-vdW": 0.19, "RPBE": 0.11, "range": "0.08 eV, 53% of their mean size (0.06 eV without RPBE)", "signs": "agree"}, "clean": {"rev-vdW-DF2": 1.11, "r²SCAN+rVV10": 1.1, "optB88-vdW": 1.07, "RPBE": 0.91}}, "rates": {"about": "By transition-state theory, at kT/h over the highest in free energy of the top and the two sides, with no tunnelling, diffusion or count of equivalent paths. Where two fragments meet, a constant is per site, and is to be multiplied by both coverages. The adsorbate's atoms vibrate harmonically on a rigid slab, with imaginary modes and those under 50 cm⁻¹ raised to that, which understates the entropy of what is loosely bound. They leave out the layer's own vibrations and the entropy of its arrangements.", "°C": [200, 300, 400], "forward": {"rev-vdW-DF2_zero_point_change_to_the_top_eV": -0.06, "rev-vdW-DF2_prefactor_over_the_top_at_300_°C_per_s": "8.0e+12", "log10_rate_constant_per_s": {"rev-vdW-DF2": [-2.5, 0.2, 2.1], "r²SCAN+rVV10": [-3.6, -0.6, 1.4], "optB88-vdW": [-1.7, 0.9, 2.7], "RPBE": [-2.2, 0.5, 2.3], "range": [1.9, 1.5, 1.3], "range_without_RPBE": [1.9, 1.5, 1.3]}}, "backward": {"rev-vdW-DF2_zero_point_change_to_the_top_eV": -0.03, "rev-vdW-DF2_prefactor_over_the_top_at_300_°C_per_s": "8.9e+12", "log10_rate_constant_per_s": {"rev-vdW-DF2": [-0.9, 1.5, 3.3], "r²SCAN+rVV10": [-2.4, 0.3, 2.2], "optB88-vdW": [0.0, 2.3, 3.9], "RPBE": [-1.3, 1.2, 3.0], "range": [2.4, 2.0, 1.7], "range_without_RPBE": [2.4, 2.0, 1.7]}}}, "in_rev-vdW-DF2": {"apart": {"Rh(CH2CHCH2)(CH2CHCH)*": "Rh to 2 Al and 2 Rh; C to 1 Rh (×3)", "Rh(CH2CHCH2)*": "Rh to 2 Al and 2 Rh; C to 1 Rh; Rh to a spectator's I", "CH2CHCH*": "C to 1 Al and 1 Rh; C to 1 Rh (×2)"}, "along_the_path": {"before": {"eV_against_the_top_on_the_structures_mesh": -0.98, "parting_Rh1–C10_Å": 2.05, "bonded": "Rh to 2 Al and 2 Rh; C to 1 Rh (×3)"}, "top": {"eV_against_the_top_on_the_structures_mesh": 0.0, "parting_Rh1–C10_Å": 2.88, "bonded": "Rh to 2 Al and 2 Rh; C to 1 Al and 1 Rh; C to 1 Rh (×2)"}, "after": {"eV_against_the_top_on_the_structures_mesh": -0.08, "parting_Rh1–C10_Å": 3.49, "bonded": "Rh to 2 Al and 2 Rh; C to 1 Al and 1 Rh; C to 1 Rh (×2)"}}, "at_the_top": {"bonds_to_the_slab_Å": {"Rh1–Al(s)": [2.39, 2.47], "Rh1–Rh(s)": [2.64, 3.05], "C10–Al(s)": [2.04], "C10–Rh(s)": [2.25], "C12–Rh(s)": [2.27], "C14–Rh(s)": [2.26]}, "own_bonds_Å": {"Rh1–C2": 2.22, "Rh1–C5": 2.15, "C2–C5": 1.41, "Rh1–C7": 2.16, "C5–C7": 1.42, "C10–C12": 1.47, "C12–C14": 1.42}, "bader_charge_e": -1.51, "bader_charges_e": {"Rh1": -0.56, "C2": -0.11, "C5": -0.06, "C7": -0.12, "C10": -0.72, "C12": -0.07, "C14": -0.21}, "work_function_eV": {"the_layer_alone": 4.81, "with_it": 4.45}, "wavenumbers_cm-1": "32 72 86 114 135 145 153 177 192 300 317 349 360 387 462 473 505 591 695 734 767 844 881 906 912 932 942 943 1004 1034 1139 1191 1196 1211 1335 1371 1419 1442 1472 2925 2937 2983 3009 3012 3049 3083 3100 3102", "to_the_nearest_spectators_Å": ["H4–I(l) 2.89", "H6–I(l) 3.11", "H15–I(l) 3.21"], "structure_Å": "Rh1 0.00 0.00 1.75; C2 1.47 -1.29 2.81; H3 2.53 -1.23 2.56; H4 1.03 -2.29 2.77; C5 0.92 -0.31 3.67; H6 1.53 0.53 3.99; C7 -0.49 -0.27 3.83; H8 -0.95 0.57 4.35; H9 -1.08 -1.19 3.78; C10 -1.59 2.40 1.65; H11 -2.10 1.83 2.44; C12 -0.31 3.02 2.02; H13 0.45 2.45 2.59; C14 -0.08 4.42 1.96; H15 0.83 4.81 2.44; H16 -0.96 5.07 2.07; Al(s) 1.25 1.15 -0.04; Al(s) -0.67 -1.44 -0.04; Rh(s) 1.97 -1.34 -0.16; Rh(s) -1.39 1.13 -0.19; Al(s) -2.41 3.47 0.12; Rh(s) 0.36 3.56 -0.08; I(l) -0.84 -4.44 2.27; I(l) 3.69 2.09 2.38; I(l) 2.47 7.56 2.24"}}, "notes": ["On the clean face's lowest proposed path DFT found no saddle, as it only falls towards the products, so there is no top to compare."], "doubts": ["Some of these results are doubtful; see the notes after them."], "notes_on_the_results": {"doubts": ["On a rigid slab the saddle has no imaginary mode, so its lowest one is left out of the rates.", "In rev-vdW-DF2 the minimum just after the top is shallow, and lies about 1.25 eV above the products' own states. The way on from there wasn't followed, so the barrier may be too low."]}, "run_times": ["a search for a fragment's layers with the learned potential PET-MAD (74 atoms): 1,069 s on 16 vCPUs (AMD EPYC).", "anneals by molecular dynamics, and relaxations with a learned potential, and not DFT (67 atoms): 62 s on one shared H100.", "relaxations with a learned potential, and not DFT (67 atoms): 2 s on one shared H100.", "rev-vdW-DF2 relaxation of a slab in our DFT code, 5 runs (67 atoms): 38 to 170 s each on 16 vCPUs (AMD EPYC, Intel Xeon).", "rev-vdW-DF2 single point on a slab in our DFT code, with a search for lower electronic states, 4 runs (67 to 83 atoms): 18 to 391 s each on 16 vCPUs (AMD EPYC, Intel Xeon).", "a search for a fragment's poses with the learned potential PET-MAD (80 atoms): 939 s on 16 vCPUs (Intel Xeon).", "a search for a step's saddles with the learned potential PET-MAD, 2 runs (80 to 83 atoms): 893 to 1,374 s each on 16 vCPUs (AMD EPYC, Intel Xeon).", "a search for a fragment's poses among spectators with the learned potential PET-MAD (83 atoms): 399 s on 16 vCPUs (Intel Xeon).", "rev-vdW-DF2 search for a saddle and its ends in our DFT code, with the learned potential PET-MAD choosing the steps (83 atoms): 565 s on 16 vCPUs (AMD EPYC).", "r²SCAN+rVV10 single point on a slab in our DFT code, with a search for lower electronic states, 2 runs (67 to 83 atoms): 127 to 135 s each on 16 vCPUs (AMD EPYC, Intel Xeon).", "optB88-vdW single point on a slab in our DFT code, with a search for lower electronic states, 2 runs (67 to 83 atoms): 27 to 45 s each on 16 vCPUs (AMD EPYC).", "RPBE single point on a slab in our DFT code, with a search for lower electronic states, 2 runs (67 to 83 atoms): 20 to 51 s each on 16 vCPUs (AMD EPYC, Intel Xeon).", "rev-vdW-DF2 force constants of an adsorbate by finite differences in our DFT code, 3 runs (83 atoms): 361 to 1,477 s each on 16 vCPUs (AMD EPYC, Intel Xeon)."]}